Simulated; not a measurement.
{"material": "amorphous As₄₄In₁₈S₃₈", "family": "infrared chalcogenide glasses", "design": {"base": "As", "second": "S", "second_percent": 38, "third": "In", "third_percent": 18, "fourth": null, "fourth_percent": 0}, "nominal_atomic_percent": {"As": 44.0, "In": 18.0, "S": 38.0}, "method": "One cell of this glass, which learned potentials quenched from the melt and DFT then relaxed. One cell's values scatter about the glass's. The melts were cooled under a load, which was chosen to bring six trial glasses near their measured densities. So fast a quench leaves more disorder than a real glass has, and the composition may really crystallise or unmix. VASP then calculated the cells in r²SCAN+rVV10 at one k-point, without spin. A cell counts as relaxed if no force is over 0.15 eV/Å. A learned potential proposes how the ions follow a strain or a field, and directions in which it slides are pinned. That can leave one cell's modulus a fifth too high. The moduli are Voigt's averages, an upper bound. Neighbours are counted within 0.4 Å of the sum of their covalent radii but not across four-membered rings, and their means are over the atoms. The mean bond length averages each kind of bond's median. The formation energy is from the elements' crystals and molecules, whose runs had their own cutoff and k-meshes, with no correction. The electrons' responses are plain r²SCAN's. The spectrum is of independent electrons on a finer mesh, with the empty bands raised by HSE06's shift. Tauc's line is fitted where α is 100,000 to 400,000 per cm. The index is at 1550 nm, from that spectrum alone. The index leaves out the defects' absorption, below the Tauc gap or under 0.25 eV in r²SCAN. A nearly gapless cell's index can be a fifth from the others'.", "check_against_measurements": {"summary": "Against measurements on chalcogenide films and glasses, this method's mean error, and its root-mean-square error in a change, were: density 3% low and 4% (32 cases, and 1 with no value); Young's modulus 14% low and 20% (32 cases); index 7% high and 11% (18 cases); dielectric constant κ 4% high and 24% (8 cases, and 2 with no value); Tauc gap 22% low and 29% (27 cases). Over amorphous materials of all sorts, they were 1% high and 2% for 50 bond lengths, and 1% high and 13% for 53 coordination numbers. Between like materials the Tauc gap did no better than predicting no change. There were too few cases to judge dielectric constant κ. No formation energy or thermal conductivity was compared.", "properties": {"density": {"bar": "met", "least_change_taken_as_resolved": "10%"}, "Young's modulus": {"bar": "missed, with an error in a change of 20%, against a bar of 13% and 44% for predicting no change", "least_change_taken_as_resolved": "22%"}, "refractive index": {"bar": "missed, with an error in a change of 11%, against a bar of 3.5% and 22% for predicting no change", "least_change_taken_as_resolved": "13%"}, "mean bond length": {"bar": "missed, with an error in a change of 2.7% among films, against a bar of 2% and 22% for predicting no change", "least_change_taken_as_resolved": "4%"}, "mean coordination number": {"bar": "missed, with an error in a change of 13% (15% among films), against a bar of 10% and 69% for predicting no change", "least_change_taken_as_resolved": "17%"}}, "failed": {"Tauc gap, between like materials": "an error in a change of 29%, against a bar of 9% and 24% for predicting no change"}}, "atoms_in_the_cell": {"As": 44, "In": 18, "S": 38}, "density_g_per_cm3": 4.455, "youngs_modulus_gpa": 35.579, "mean_coordination": 3.3, "mean_bond_length_angstrom": 2.522, "formation_energy_ev_per_atom": -0.228, "static_dielectric_constant": 16.127, "refractive_index": 3.114, "tauc_gap_ev": 1.237, "bulk_modulus_gpa": 28.507, "shear_modulus_gpa": 13.769, "electronic_dielectric_constant": 9.776, "hse06_gap_between_levels_at_gamma_ev": 1.368, "failures": [], "structure_from_the_learned_potential": {"cubic_cell_side_angstrom": 13.464, "positions_angstrom": {"As": [[6.616, 3.823, 7.509], [9.908, 2.922, 12.899], [2.893, 6.203, 0.944], [9.612, 6.827, 13.4], [0.775, 12.908, 0.319], [3.173, 12.811, 4.293], [5.131, 2.34, 6.149], [8.885, 1.158, 8.577], [5.451, 12.759, 5.27], [3.369, 7.977, 2.637], [11.531, 1.107, 6.203], [12.619, 3.312, 6.441], [8.622, 5.96, 10.484], [7.858, 2.2, 11.713], [7.507, 7.918, 2.956], [6.287, 2.281, 3.939], [1.317, 2.369, 5.608], [8.409, 11.139, 5.848], [10.548, 12.886, 9.365], [4.997, 4.942, 1.47], [5.391, 6.645, 3.197], [6.995, 4.5, 11.72], [1.38, 0.876, 11.861], [1.23, 1.499, 1.697], [4.181, 3.278, 3.115], [6.881, 9.217, 6.23], [9.198, 1.782, 1.544], [8.407, 4.721, 0.325], [10.668, 12.536, 3.213], [0.509, 0.613, 3.974], [6.299, 12.922, 0.577], [7.636, 4.338, 4.177], [7.688, 8.298, 0.509], [5.971, 9.604, 3.931], [1.982, 6.869, 4.45], [11.653, 1.296, 3.765], [7.101, 11.774, 3.774], [9.102, 1.38, 6.141], [10.235, 9.751, 4.776], [3.932, 4.377, 5.318], [8.767, 3.827, 6.309], [6.076, 5.571, 5.682], [3.676, 1.943, 11.734], [6.915, 1.843, 0.521]], "In": [[4.985, 9.35, 12.002], [9.702, 10.166, 11.332], [4.825, 10.819, 7.006], [2.271, 0.919, 7.816], [11.625, 9.673, 0.959], [0.078, 9.105, 11.404], [11.972, 6.602, 5.364], [0.707, 10.289, 4.824], [2.345, 4.627, 9.999], [13.013, 6.351, 1.095], [1.922, 7.882, 8.28], [2.357, 11.436, 9.767], [5.302, 7.067, 9.366], [7.046, 12.296, 10.465], [0.139, 3.247, 12.323], [11.595, 9.065, 8.05], [12.273, 5.76, 9.975], [3.068, 11.626, 0.743]], "S": [[13.015, 6.843, 7.601], [4.965, 9.999, 0.877], [9.379, 12.836, 11.329], [12.136, 5.246, 12.55], [2.678, 3.94, 12.427], [7.138, 9.825, 10.659], [0.775, 13.457, 9.885], [2.645, 10.885, 3.246], [12.528, 11.374, 2.586], [11.994, 4.331, 4.503], [7.57, 6.607, 8.584], [0.411, 8.58, 0.467], [4.444, 0.099, 1.658], [4.129, 12.703, 8.707], [1.346, 5.077, 2.174], [7.039, 13.431, 8.327], [3.731, 2.469, 9.535], [9.984, 13.162, 1.144], [12.767, 2.44, 1.079], [4.081, 9.257, 8.921], [11.151, 8.113, 10.358], [2.509, 8.612, 5.891], [9.761, 10.86, 8.732], [2.514, 10.277, 11.885], [4.947, 6.924, 11.763], [9.982, 7.924, 6.143], [2.124, 11.998, 6.228], [3.497, 5.776, 8.131], [1.17, 6.934, 10.581], [13.46, 7.934, 3.806], [9.074, 10.084, 0.463], [0.099, 3.547, 9.716], [10.078, 4.536, 9.604], [11.941, 10.702, 6.012], [5.235, 12.831, 12.012], [12.004, 10.941, 12.192], [10.77, 7.183, 1.922], [0.484, 9.998, 8.897]]}}, "structure_relaxed_by_dft": {"cubic_cell_side_angstrom": 13.487, "positions_angstrom": {"As": [[6.949, 4.029, 7.74], [9.981, 2.846, 12.726], [2.983, 6.315, 0.983], [9.642, 6.771, 0.059], [0.756, 12.977, 0.403], [3.09, 12.975, 4.25], [5.775, 2.042, 5.689], [8.835, 1.201, 8.631], [5.388, 13.04, 5.332], [3.401, 8.02, 2.775], [11.548, 1.124, 6.271], [12.678, 3.33, 6.437], [8.573, 5.894, 10.548], [7.869, 2.138, 11.597], [7.493, 8.173, 3.075], [6.897, 2.486, 3.513], [1.323, 2.273, 5.632], [8.337, 11.337, 5.903], [10.491, 12.879, 9.383], [5.197, 5.208, 1.396], [5.461, 6.727, 3.325], [6.98, 4.436, 11.811], [1.438, 0.911, 11.995], [1.241, 1.553, 1.807], [4.645, 3.238, 2.773], [6.616, 9.526, 6.12], [9.387, 1.692, 1.376], [8.49, 4.587, 0.334], [10.73, 12.52, 3.182], [0.454, 0.527, 4.018], [6.305, 12.842, 0.539], [7.866, 4.645, 4.266], [7.663, 8.248, 0.587], [5.9, 9.967, 3.718], [1.974, 6.861, 4.547], [11.618, 1.279, 3.829], [7.167, 12.144, 3.793], [9.126, 1.545, 6.194], [10.116, 9.835, 4.818], [4.106, 3.86, 5.118], [9.041, 4.018, 6.411], [5.985, 5.366, 5.733], [3.74, 2.053, 11.781], [7.069, 1.729, 0.463]], "In": [[4.946, 9.286, 11.95], [9.678, 10.184, 11.395], [4.492, 10.909, 7.022], [2.173, 0.956, 7.987], [11.606, 9.614, 0.972], [13.476, 9.096, 11.432], [11.848, 6.607, 5.334], [0.635, 10.318, 4.768], [2.287, 4.61, 9.966], [13.089, 6.281, 1.195], [1.813, 7.906, 8.299], [2.243, 11.461, 9.901], [5.117, 6.959, 9.269], [6.973, 12.231, 10.401], [0.132, 3.248, 12.403], [11.512, 9.054, 8.078], [12.289, 5.762, 10.007], [3.039, 11.607, 0.747]], "S": [[12.917, 6.853, 7.598], [4.924, 9.903, 0.846], [9.288, 12.825, 11.336], [12.187, 5.276, 12.596], [2.696, 4.023, 12.437], [7.131, 9.733, 10.648], [0.721, 0.04, 10.048], [2.685, 10.965, 3.297], [12.597, 11.316, 2.603], [12.098, 4.315, 4.469], [7.437, 6.234, 8.517], [0.365, 8.547, 0.477], [4.46, 0.065, 1.634], [4.05, 12.707, 8.825], [1.524, 5.062, 2.197], [6.957, 0.076, 8.337], [3.778, 2.502, 9.552], [10.302, 13.133, 1.042], [12.818, 2.565, 1.239], [4.034, 9.222, 8.981], [11.119, 8.107, 10.436], [2.428, 8.69, 5.928], [9.686, 10.851, 8.757], [2.462, 10.219, 11.974], [4.95, 6.836, 11.691], [9.853, 7.972, 6.153], [2.139, 12.051, 6.222], [3.32, 5.732, 7.972], [1.159, 6.931, 10.595], [0.019, 7.88, 3.83], [9.055, 10.034, 0.502], [0.041, 3.511, 9.732], [10.07, 4.485, 9.752], [11.903, 10.7, 6.055], [5.201, 12.838, 12.022], [11.996, 10.97, 12.245], [10.794, 7.066, 2.027], [0.397, 10.041, 8.925]]}}, "run_times": ["melt and quench on a learned NEP in LAMMPS, and an anneal on PET-MAD-S 1.6, 6 runs (100 atoms): 1,278 to 1,585 s each on 4 vCPUs (AMD EPYC).", "r²SCAN+rVV10 relaxation in VASP, 6 runs (100 atoms): 429 to 705 s each on 16 vCPUs (AMD EPYC, Intel Xeon).", "r²SCAN response to a field in VASP, 3 runs (100 atoms): 905 to 2,712 s each on 16 vCPUs (AMD EPYC, Intel Xeon).", "r²SCAN+rVV10 force constants in VASP, 3 runs (100 atoms): 357 to 730 s each on 16 vCPUs (AMD EPYC, Intel Xeon).", "r²SCAN+rVV10 elastic constants in VASP, 6 runs (100 atoms): 581 to 880 s each on 16 vCPUs (AMD EPYC, Intel Xeon).", "HSE06 levels in VASP, 4 runs (100 atoms): 97 to 177 s each on 16 vCPUs (AMD EPYC, Intel Xeon).", "r²SCAN optical spectrum in VASP, 4 runs (100 atoms): 316 to 783 s each on 16 vCPUs (AMD EPYC, Intel Xeon).", "r²SCAN response to a field in VASP, with no result: 5,834 s on 16 vCPUs (AMD EPYC)."]}